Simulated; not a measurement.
{"formula": "CaYSe2F", "space_group": "P4/nmm", "property": "Bader charges", "method": {"name": "r²SCAN, with Bader's analysis of the density", "program": "our DFT code", "known_error": "In our tests on over 100 crystals, our DFT code's and VASP's mean charges of an element differed by 0.01 e in the median, and by about 0.3 e at most, in perchlorates, where our DFT code's match a calculation with all the electrons."}, "notes": ["Sites are numbered by element in the order of the structure's list, and are given only where an element's atoms differ by 0.05 e or more.", "A Bader charge is not an oxidation state: in a salt it's usually smaller, and in an alloy it also counts how the atoms share the space.", "Our own script averages the atoms' charges, and gives any maximum of the density on a bond between two like atoms of a non-metal or metalloid to those atoms."], "caution": "The crystal's structure or ground state is in some doubt; see the notes after the results.", "values": {"mean_charges_e": {"Ca": 1.64, "Y": 1.93, "Se": -1.35, "F": -0.86}, "charges_of_unlike_sites_e": {"Se1": -1.38, "Se2": -1.32}, "mean_basin_volumes_Å3": {"Ca": 13.1, "Y": 15.5, "Se": 36.0, "F": 13.3}}, "structure": {"origin_choice": 2, "cell": {"a": 4.003, "c": 14.216}, "sites": [["Ca", "2c", 0.25, 0.25, 0.0887], ["Y", "2c", 0.25, 0.25, 0.6292], ["Se", "2c", 0.25, 0.25, 0.4093], ["Se", "2c", 0.25, 0.25, 0.8124], ["F", "2a", 0.75, 0.25, 0]], "relaxed_in": "r²SCAN", "starting_structure": "a calculated one from the Alexandria database"}, "ground_state": {"method": "r²SCAN", "program": "our DFT code", "energy_above_hull_meV_per_atom": 108, "magnetic_order": "none"}, "notes_on_the_results": {"notes": ["The remaining notes are on the crystal's structure and ground state.", "In r²SCAN, a gap as narrow as this crystal's is often half the real one, or less."]}, "run_times": {"this_property": ["Our DFT code, r²SCAN single point with Bader charges (10 atoms, 243 k-points): 16 s on 4 vCPUs (AMD EPYC)."]}}